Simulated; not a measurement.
{"formula": "Bi10Mo3O24", "space_group": "C2", "property": "point defect", "of": {"defect": "N on O's site", "site": ["O", "4c", 0.1757, 0.1386, 0.8372]}, "method": {"name": "r²SCAN supercell at one k-point, searched from several starting structures in PBEsol, relaxed in VASP, given its energies by single points in our DFT code, corrected for its size, and set against HSE06's band edges", "program": "VASP 6.6.1 for the supercells' structures, with our DFT code for their energies, our DFT code for the band edges and the permittivity, and pydefect 0.10.1 for the correction", "known_error": "Twenty-four acceptors' levels were 0.26 eV from measured ones on average, and mostly too deep; formation energies were 0.5 eV off for Schottky and Frenkel pairs, nearly all in halides, and a like calculation of neutral oxygen vacancies was 0.8 eV off. All those tests but the oxygen vacancies' had VASP's energies for the supercells, and not our DFT code's. The cells weren't relaxed again in our DFT code, which would usually change the energies only slightly. A capture's relaxation and emission peak are more sensitive to that."}, "notes": ["Charges from +3 to −1 were calculated, in a supercell of 74 atoms whose images lie 10.4 Å apart. There, at one mean-value k-point, away from Γ, VASP relaxed 18 defect structures with PBEsol, and then, with r²SCAN, the best at each charge that the defect held. A relaxation stops, often at its first step in the second functional, once it is predicted to gain under 4 meV more in the first or 8 meV in the second, and that gain is counted. One that runs out of steps may have up to 50 meV left. The size correction (after Kumagai and Oba) uses a static permittivity of 24 to 39 by axis. Of three sites it is on the one that is lowest at a charge of −1, by 0.21 and 0.39 eV in PBEsol. Its other charges were started only there, and on another site its levels may differ. Of the 13 sites that O has, only three were calculated.", "N₂ and O₂ are taken as no richer than at 1000 K and 1 bar, and all else is at 0 K.", "The remaining notes are on the crystal's structure and ground state.", "With spin–orbit coupling a gap in r²SCAN is usually too narrow, so it needn't be nearer the real one than the gap without."], "caution": "The crystal's structure or ground state is in some doubt; see the notes after the results.", "structure": {"cell": {"a": 23.734, "b": 5.658, "c": 8.729, "beta": 95.89}, "sites": [["Bi", "4c", 0.0367, 0.0003, 0.324], ["Bi", "4c", 0.0759, 0.5, 0.5907], ["Bi", "4c", 0.1483, 0.4789, 0.2475], ["Bi", "4c", 0.1929, 0.9182, 0.5458], ["Bi", "4c", 0.2397, 0.4764, 0.8126], ["Mo", "2a", 0, 0.5169, 0], ["Mo", "4c", 0.1265, 0.9575, 0.9251], ["O", "2b", 0, 0.2047, 0.5], ["O", "2b", 0, 0.7186, 0.5], ["O", "4c", 0.0102, 0.3472, 0.8353], ["O", "4c", 0.06, 0.6987, 0.0512], ["O", "4c", 0.0757, 0.892, 0.7666], ["O", "4c", 0.1029, 0.2669, 0.405], ["O", "4c", 0.1086, 0.1364, 0.0813], ["O", "4c", 0.1084, 0.7557, 0.4247], ["O", "4c", 0.171, 0.7153, 0.9892], ["O", "4c", 0.1757, 0.1386, 0.8372], ["O", "4c", 0.1757, 0.5725, 0.6438], ["O", "4c", 0.222, 0.7493, 0.3478], ["O", "4c", 0.2231, 0.2642, 0.313]], "relaxed_in": "r²SCAN", "starting_structure": "a calculated one from the Materials Project"}, "values": {"host_band_gap_eV": 3.82, "stable_charges": null, "transition_levels": [{"charges": "+3/+2", "above_valence_band_eV": null, "below_conduction_band_eV": null}, {"charges": "+2/-1", "above_valence_band_eV": null, "below_conduction_band_eV": null}], "formation_energy_with_fermi_level_at_valence_band_top_eV": {"+3": null, "+2": null, "+1": null, "0": 3.59, "-1": 4.44}, "formation_energy_with_fermi_level_in_mid_gap_eV": 2.53, "growth_for_these_energies": {"favours_the_defect": "most", "chemical_potentials_from_elements_at_0_K_eV": {"N": -1.03, "O": -2.19}, "in_equilibrium_with": ["elemental Bi", "N₂ gas at 1000 K and 1 bar", "solid Bi₂MoO₆ from the Materials Project"]}, "unpaired_electrons": {"+3": null, "+2": null, "-1": 0}, "capture_of_a_carrier": {"charge_before": 0, "captures": "electron", "zero_phonon_line_eV": 2.97, "relaxation_energy_eV": 0.6, "mean_phonon_energy_meV": 64, "huang_rhys_factor": null, "classical_barrier_to_nonradiative_capture_eV": null, "emission_peak_if_radiative_eV": 2.36, "emission_width_at_300_K_eV": 0.5}}, "ground_state": {"method": "r²SCAN", "program": "our DFT code", "energy_above_hull_meV_per_atom": 0, "magnetic_order": "none"}, "notes_on_the_results": {"notes": ["Aligned by the mean electrostatic potential, HSE06's valence-band top lies 0.49 eV below r²SCAN's, and its conduction-band bottom 0.30 eV above r²SCAN's, whose gap is 3.03 eV with the supercell's settings. These values leave out spin–orbit coupling, which narrows the ground state's gap by 0.12 eV. Unless it is said below, a deep level stays put while those edges move, so its depth changes by that edge's shift.", "The formation energies and levels are from single points in our DFT code with r²SCAN, at the same k-point, on the structures that VASP relaxed: the perfect cell's and the defect's at charges of +3, +2, +1, 0 and −1, and also as the trapped hole distorts it. The elements' energies are our DFT code's too, as the chemical potentials are. The structures, the spins, the orbitals that decide which states count and the relaxation that follows a capture are VASP's. So are r²SCAN's own gap and band edges above, and the energy by which the perfect crystal traps a carrier, which therefore compares only roughly with the energies here.", "At a charge of −1, it has 1 Mo at 1.77 Å, where O had 1 Mo at 1.78 Å. At a charge of +2, with one unpaired electron and 78% of the atoms' spin on one N and one O, it has 1 O at 1.35 Å and 1 Mo at 1.98 Å, where O had 1 Mo at 1.78 Å, and lies 0.8 Å off the site. At a charge of +3, it has 1 O at 1.32 Å, where O had 1 Mo at 1.78 Å (of which 1 Mo is now 2.01 Å away), and lies 0.4 Å off the site, and 2 O atoms have moved 1.1 to 1.4 Å towards the defect's site.", "At a charge of 0 the defect can capture an electron from the conduction-band bottom, which frees 2.97 eV. The atoms then move, by 2.9 amu^½ Å in mass-weighted distance, and give 0.60 eV to phonons, so the emission peaks at 2.36 eV. Of that relaxation, 0.28 eV is the correction for the cell's size, mostly for the ions' polarisation beyond it. The motion and its forces are only those within the cell. By the forces that set off that motion, the phonons' mean energy is 64 meV. That makes the band 0.46 eV wide at half its height in the cold, and 0.50 eV at 300 K. The classical barrier to capture and the Huang–Rhys factor are too sensitive to the small forces that were left on the initial structure to be given. Any error in HSE06's gap passes into these energies. This capture is at the level (0/−1), 0.85 eV above the valence-band top and 2.97 eV below the conduction-band bottom. That isn't among the levels above, since the state at a charge of 0 didn't come out stable. In that state, with one unpaired electron and 33% of the atoms' spin on one N, it has 1 Mo at 1.83 Å, where O had 1 Mo at 1.78 Å, and lies 0.3 Å off the site. Stiff modes rule the phonons' mean energy, so a Huang–Rhys factor made from it would be a lower bound. The electron is taken from its band's edge, though by this method it first traps itself in this crystal, by 0.82 eV, which would lower the zero-phonon line by as much. In our tests in GaN, this method's emission peaks were 0.15 to 0.9 eV too low.", "By this method, the last hole at a charge of +3 is bound hardly more deeply, if at all, than one that traps itself in the perfect crystal, which gains 0.48 eV with its self-interaction avoided. So it may belong or pass to the host, and that charge may not be stable. Only the nearest neighbours are listed, so longer bonds may be left out. In such a compound of Bi and Mo, HSE06's gap may be too wide as well as too narrow, and the levels' depths err with it. The edges' error also passes into the formation energies of charged states, and of those with a shallow or localised carrier.", "With two or more holes, this defect may have a lower structure than the search found, since the atoms around it can then bond or move in more ways than were tried. So the values that this is likeliest to change aren't given, and the others are for the structures that were found.", "The remaining notes are on the crystal's structure and ground state.", "The ground state's band edges weren't searched for again with spin–orbit coupling, so its gap with that may be too wide.", "Without spin–orbit coupling, a wide gap in r²SCAN of an oxide of Bi is typically within about 10% of the measured edge of absorption."]}, "run_times": {"this_property": ["Our DFT code, r²SCAN single point (37 atoms, 25 k-points): 18 s on 16 vCPUs (AMD EPYC).", "Our DFT code, r²SCAN single point, 7 runs (74 atoms, 1 k-point): from 26 s to 2.6 min (spin-polarised) on 4 vCPUs (Intel Xeon), summing to 11 min.", "Our DFT code, HSE06 single point with band energies (37 atoms, 15 k-points, bands at 4 k-points): 6.4 min on 16 vCPUs (AMD EPYC).", "Our DFT code, r²SCAN single point with band energies (37 atoms, 36 k-points, bands at 4 k-points): 24 s on 16 vCPUs (AMD EPYC).", "Our DFT code, r²SCAN single point with band energies (37 atoms, 36 k-points, bands at 12 k-points): 3.1 min on 4 vCPUs (Intel Xeon).", "Our DFT code, r²SCAN DFPT Γ-point phonons, permittivity and Born charges with their ground state (37 atoms, 25 k-points, further k-points of its own for the field's response): 4.8 min on 16 vCPUs (AMD EPYC).", "Our DFT code, r²SCAN DFPT Γ-point phonons with their ground state (37 atoms, 80 k-points): 26 min on 16 vCPUs (AMD EPYC).", "pydefect, finite-size charge corrections, 29 runs: 2 to 5 s each on 4 vCPUs (AMD EPYC), summing to 73 s.", "Its runs, timed or not, include those on the perfect crystal, and any on an element, but not those behind its hull of competing phases."]}}